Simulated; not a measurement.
{"formula": "Na2LiAuSe2", "space_group": "Ibam", "property": "spin–orbit splittings at the band edges", "method": {"name": "r²SCAN with spin–orbit coupling", "program": "dft", "known_error": "In our tests on 11 semiconductors with no atom heavier than tellurium, r²SCAN's split-off energies were typically 5% under the measured ones (in Carrier and Wei, arXiv:cond-mat/0403409), while its gaps are usually too narrow, and its spin splittings have had only one test against measurement (Sakano et al., arXiv:1205.3005)."}, "notes": ["The bands, and so the gap, were made self-consistent with spin–orbit coupling, with no atom moved.", "The crystal has an inversion, which with time reversal keeps every level twofold, so no band's spins are split.", "Coordinates of k are in the reciprocal axes of the conventional cell.", "The remaining notes are on the crystal's structure and ground state.", "The gap in r²SCAN is typically 20 to 30% too narrow, by our tests."], "structure": {"cell": {"a": 6.593, "b": 12.074, "c": 7.092}, "sites": [["Na", "8g", 0, 0.2827, 0.25], ["Li", "4a", 0, 0, 0.25], ["Au", "4d", 0.5, 0, 0], ["Se", "8j", 0.2025, 0.1218, 0]], "relaxed_in": "r²SCAN", "starting_structure": "a calculated one, made by putting other elements into a structure from the Materials Project or the Crystallography Open Database and relaxing it with the learned potential PET-OMat"}, "values": {"r²SCAN_gap_without_the_coupling_eV": 2.55, "r²SCAN_gap_with_the_coupling_eV": 2.46, "valence_top_at": "zone-boundary point k = (0.5, 0.5, 0)", "conduction_bottom_at": "near k = (0, 0.12, 0)", "valence_spin_splitting_meV": 0, "valence_spin_splitting_coefficient_α_eV_Å": 0, "conduction_spin_splitting_meV": 0, "conduction_spin_splitting_coefficient_α_eV_Å": 0}, "ground_state": {"method": "r²SCAN", "program": "dft", "energy_above_hull_meV_per_atom": 24, "magnetic_order": "none"}, "notes_on_the_results": {"notes": ["Without the coupling, the valence edge at the zone-boundary point k = (0.5, 0.5, 0) has three levels within 309 meV. With it, the second pair of levels there lies 233 meV lower than the first, and the third 428 meV lower. The closest fit to one threefold level has a split-off energy of 230 meV. That doesn't count as a value, since levels so far apart may be unrelated, and fit by chance.", "Without the coupling, the conduction edge isn't a threefold level that lies clear of the other bands, so it gets no split-off energy."]}, "run_times": {"this_property": ["r²SCAN+SOC single point with band energies (12 atoms, 32 k-points, with a search for the band edges over many further k-points): 15 s on 16 vCPUs (Intel Xeon)."]}}